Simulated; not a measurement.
{"material": "HfO2 with Sc on 9.38% of the cation sites and P on 9.38% of the cation sites, stress-free", "series": ["Fluorite oxides with 3 Sc on cation sites and 3 P on cation sites, in a cell of 32 formula units, stress-free: the host changes", "HfO2 with 3 X on cation sites and 3 P on cation sites, in a cell of 32 formula units, stress-free: the element X changes", "HfO2 with n Sc on cation sites and n P on cation sites, in a cell of 32 formula units, stress-free: the number n changes"], "method": "Plane-wave PAW DFT in our DFT code, with static nuclei, in a neutral periodic cell of 32 formula units, Hf26Sc3P3O64. Structures were searched with the learned potential PET-MAD, which also proposed the steps, and relaxed on r²SCAN+rVV10's forces at the k-point (¼, ¼, ¼). Values in r²SCAN, PBEsol and LDA are each relaxed again in that functional, on its own lattice, and HSE06's are single points on the r²SCAN+rVV10 structures. Energies, gaps and charges are taken on four k-points that include Γ, after a search for lower electronic states, which also tries spin in the main method, and in the others if the gap is narrow. A gap is between the last filled and the first empty level there, a defect's included. The smooth cutoff is centred at 570 eV, or 510 eV in HSE06. The cell's edges are free and its angles held, but for the monoclinic phase's own. The polar phase's long axis is a, its polar and spacer layers alternate along b, and its polar axis is c. Space groups are those of the pure oxides. Each phase was tested for a plateau by relaxing its atoms further, towards 0.001 eV/Å, and then its cell if they moved, and any fall of over 0.5 meV per formula unit was kept. The cations are in one fixed quasi-random arrangement. Coordinations are Hoppe's effective ones, with their weighted bond lengths. The search for the tetragonal phase leans against forms in which Hf and Zr lose their eighth bond, and of two searches for a sevenfold phase, one that keeps it whole is preferred to one that half collapses. Two cells' levels are lined up by the mean electrostatic potential at their O atoms. There is no vibrational, surface or interface energy.", "known_errors": ["The checks against measurements give mean differences, for r²SCAN+rVV10 unless another method is named. Our marks were set beforehand. A value's is in brackets, and changes between compositions or stresses have to be within 50% of their size, with 80% going the right way.", "The polar phase's lattice constants, against measured ones of HfO2 with Ce, Y or Zr and of ZrO2: 0.6% off on 16 values (mark 1%). This met our marks.", "The HSE06 gap, against a film of Hf0.5Zr0.5O2: 6% too high on 1 value (mark 10%). This met our marks.", "The tetragonal phase's energy over the monoclinic's at 0 K, against the heats of that change in hot HfO2 and ZrO2: 28% too high on 2 values (mark 30%); the change is 98% off. This missed our marks.", "Whether the dopants with which one lab found a high remanent polarisation (Y, La, Sr, Ba, Nd, Sm and Er) favour polar over monoclinic HfO2, at 6.25%, more than those with a low one (Al, Ga, In, Mg, Co and Ni): 42 of 42 pairs go the right way. This met our marks. The order within either group wasn't tested.", "Which way HfO2's phases move with more Y, Sr, Ba, Mg or Ce, against experiment: 5 of 6 go the right way. This met our marks. The wrong one is Mg's.", "Other dopants weren't checked, nor the effects of vacancies or strain.", "VASP's r²SCAN+rVV10 differs by 6% on 23 energies (of 36 meV per formula unit on average).", "In undoped crystals, on 33 energies (of 47 meV per formula unit on average), the differences from the RPA are 6% for r²SCAN+rVV10, 33% for r²SCAN, 13% for PBEsol, 35% for LDA and 50% for HSE06.", "A doped cell's stress-free phases are searched twice, the second time harder. So a lower form may remain.", "Another quasi-random arrangement of the dopants changed 84 energies between phases by 24% on average, and 28 meV per formula unit at most."], "doubts": ["Some of these results are doubtful; see the notes after them."], "energy_over_the_polar_phase_meV_per_formula_unit": {"monoclinic (P2₁/c)": {"r²SCAN+rVV10": -31.3, "r²SCAN": -42.3, "PBEsol": -54.7, "LDA": -51.4, "HSE06": -51.3, "methods_agree_on_the_sign": "yes"}, "antipolar orthorhombic (Pbca)": {"r²SCAN+rVV10": 12.4, "r²SCAN": 15.1, "PBEsol": 12.2, "LDA": 12.5, "HSE06": 15.5, "methods_agree_on_the_sign": "yes"}, "tetragonal (P4₂/nmc)": {"r²SCAN+rVV10": -128.3, "r²SCAN": -123.1, "PBEsol": -118.4, "LDA": -127.5, "HSE06": -125.8, "methods_agree_on_the_sign": "yes"}, "non-polar orthorhombic (Pbcn)": {"r²SCAN+rVV10": 64.7, "r²SCAN": 49.2, "PBEsol": 43.9, "HSE06": 39.0, "methods_agree_on_the_sign": "yes among these, but there is no value in LDA"}}, "lowest_of_these": {"r²SCAN+rVV10": "tetragonal", "r²SCAN": "tetragonal", "PBEsol": "tetragonal", "LDA": "tetragonal", "HSE06": "tetragonal"}, "r²SCAN+rVV10_over_the_polar_phase_in_two_other_quasi_random_arrangements_searched_once_meV_per_formula_unit": ["no polar phase was found", {"monoclinic": -47.6, "antipolar": -13.0, "tetragonal": -86.3}], "changes": {"from": "HfO2, stress-free", "the monoclinic (P2₁/c) phase's energy over the polar phase's, in meV per formula unit": {"r²SCAN+rVV10": 12.9, "r²SCAN": 19.4, "PBEsol": 6.1, "LDA": -1.8, "HSE06": 18.0, "methods_agree_on_the_sign": "too close to tell"}, "the antipolar orthorhombic (Pbca) phase's energy over the polar phase's, in meV per formula unit": {"r²SCAN+rVV10": 32.2, "r²SCAN": 31.1, "PBEsol": 28.9, "LDA": 31.1, "HSE06": 28.9, "methods_agree_on_the_sign": "yes"}, "the tetragonal (P4₂/nmc) phase's energy over the polar phase's, in meV per formula unit": {"r²SCAN+rVV10": -209.6, "r²SCAN": -205.8, "PBEsol": -193.7, "LDA": -195.8, "HSE06": -203.0, "methods_agree_on_the_sign": "yes"}, "the non-polar orthorhombic (Pbcn) phase's energy over the polar phase's, in meV per formula unit": {"r²SCAN+rVV10": -1.2, "r²SCAN": 28.8, "PBEsol": -18.7, "HSE06": 43.1, "methods_agree_on_the_sign": "no among these, but there is no value in LDA"}, "the polar phase's gap, in eV": {"r²SCAN+rVV10": -0.62, "r²SCAN": -0.62, "PBEsol": -0.52, "LDA": -0.49, "HSE06": -0.54, "methods_agree_on_the_sign": "yes"}, "the polar phase's last filled and first empty levels, in eV": {"HSE06": [0.51, -0.04]}}, "phases": {"polar orthorhombic (Pca2₁)": {"search": "PET-MAD relaxed 99 starts, of which 90 kept this phase, and r²SCAN+rVV10 refined 5.", "r²SCAN+rVV10": {"a_b_c_A": [5.263, 5.003, 5.055], "volume_per_cation_site_A3": 33.28, "by_element": {"Sc": {"coordination": 6.1, "bond_A": 2.139, "bader_charge_e": 2.13}, "Hf": {"coordination": 6.3, "bond_A": 2.113, "bader_charge_e": 2.73}, "P": {"coordination": 4.0, "bond_A": 1.563, "bader_charge_e": 3.85}, "O": {"coordination": 2.8, "bond_A": 2.006, "bader_charge_e": -1.39}}, "mean_anion_shifts_from_fluorite_A": {"tetragonal_along_a": 0.374, "polar_along_c": 0.223, "antipolar_along_c": 0.33}, "rms_shift_from_the_pure_phase_A": 0.31}, "r²SCAN": {"a_b_c_A": [5.292, 5.018, 5.072]}, "PBEsol": {"a_b_c_A": [5.26, 5.004, 5.054]}, "LDA": {"a_b_c_A": [5.201, 4.957, 5.008]}, "gap_eV": {"r²SCAN+rVV10": 4.36, "r²SCAN": 4.36, "PBEsol": 3.86, "LDA": 3.88, "HSE06": 5.6}}, "monoclinic (P2₁/c)": {"search": "PET-MAD relaxed 51 starts, of which 51 kept this phase, and r²SCAN+rVV10 refined 2.", "r²SCAN+rVV10": {"a_b_c_A": [5.312, 5.083, 5.123], "angles_deg": [90.0, 90.0, 99.7], "volume_per_cation_site_A3": 34.09, "by_element": {"Sc": {"coordination": 5.9, "bond_A": 2.106, "bader_charge_e": 2.11}, "Hf": {"coordination": 6.3, "bond_A": 2.108, "bader_charge_e": 2.72}, "P": {"coordination": 4.5, "bond_A": 1.629, "bader_charge_e": 3.78}, "O": {"coordination": 2.8, "bond_A": 2.008, "bader_charge_e": -1.38}}}, "r²SCAN": {"a_b_c_A": [5.335, 5.106, 5.13], "angles_deg": [90.0, 90.0, 99.9]}, "PBEsol": {"a_b_c_A": [5.309, 5.086, 5.129], "angles_deg": [90.0, 90.0, 100.0]}, "LDA": {"a_b_c_A": [5.249, 5.029, 5.093], "angles_deg": [90.0, 90.0, 99.9]}, "gap_eV": {"r²SCAN+rVV10": 4.48, "r²SCAN": 4.52, "PBEsol": 3.91, "LDA": 3.87, "HSE06": 5.64}, "last_filled_and_first_empty_levels'_shifts_from_the_polar_phase_eV": {"HSE06": [-0.4, -0.36]}}, "antipolar orthorhombic (Pbca)": {"search": "PET-MAD relaxed 75 starts, of which 58 kept this phase, and r²SCAN+rVV10 refined 2.", "r²SCAN+rVV10": {"a_b_c_A": [5.214, 5.02, 5.069], "volume_per_cation_site_A3": 33.17, "by_element": {"Sc": {"coordination": 6.4, "bond_A": 2.165, "bader_charge_e": 2.14}, "Hf": {"coordination": 6.4, "bond_A": 2.116, "bader_charge_e": 2.72}, "P": {"coordination": 4.0, "bond_A": 1.557, "bader_charge_e": 3.85}, "O": {"coordination": 2.9, "bond_A": 2.009, "bader_charge_e": -1.39}}}, "r²SCAN": {"a_b_c_A": [5.228, 5.037, 5.084]}, "PBEsol": {"a_b_c_A": [5.215, 5.02, 5.069]}, "LDA": {"a_b_c_A": [5.168, 4.973, 5.021]}, "gap_eV": {"r²SCAN+rVV10": 4.23, "r²SCAN": 4.23, "PBEsol": 3.74, "LDA": 3.71, "HSE06": 5.49}, "last_filled_and_first_empty_levels'_shifts_from_the_polar_phase_eV": {"HSE06": [-0.07, -0.18]}}, "tetragonal (P4₂/nmc)": {"search": "PET-MAD relaxed 83 starts, of which 83 kept this phase, and r²SCAN+rVV10 refined 7.", "r²SCAN+rVV10": {"a_b_c_A": [5.094, 5.165, 5.004], "volume_per_cation_site_A3": 32.91, "by_element": {"Sc": {"coordination": 6.0, "bond_A": 2.124, "bader_charge_e": 2.14}, "Hf": {"coordination": 6.2, "bond_A": 2.112, "bader_charge_e": 2.73}, "P": {"coordination": 4.0, "bond_A": 1.561, "bader_charge_e": 3.87}, "O": {"coordination": 2.8, "bond_A": 2.006, "bader_charge_e": -1.39}}, "rms_shift_from_the_pure_phase_A": 0.34, "share_of_Hf_and_Zr_with_eight_bonds_of_those_that_vacancies_allow": 0.65}, "r²SCAN": {"a_b_c_A": [5.11, 5.184, 5.015]}, "PBEsol": {"a_b_c_A": [5.096, 5.159, 5.005]}, "LDA": {"a_b_c_A": [5.048, 5.102, 4.965]}, "gap_eV": {"r²SCAN+rVV10": 4.86, "r²SCAN": 4.86, "PBEsol": 4.28, "LDA": 4.27, "HSE06": 6.09}, "last_filled_and_first_empty_levels'_shifts_from_the_polar_phase_eV": {"HSE06": [-0.46, 0.03]}}, "non-polar orthorhombic (Pbcn)": {"search": "PET-MAD relaxed 83 starts, of which 83 kept this phase, and r²SCAN+rVV10 refined 4.", "r²SCAN+rVV10": {"a_b_c_A": [5.554, 4.857, 5.093], "volume_per_cation_site_A3": 34.35, "by_element": {"Sc": {"coordination": 5.4, "bond_A": 2.083, "bader_charge_e": 2.13}, "Hf": {"coordination": 5.7, "bond_A": 2.073, "bader_charge_e": 2.73}, "P": {"coordination": 5.8, "bond_A": 1.741, "bader_charge_e": 3.71}, "O": {"coordination": 2.6, "bond_A": 1.998, "bader_charge_e": -1.38}}}, "r²SCAN": {"a_b_c_A": [5.625, 4.842, 5.123]}, "PBEsol": {"a_b_c_A": [5.559, 4.859, 5.092]}, "gap_eV": {"r²SCAN+rVV10": 4.33, "r²SCAN": 4.19, "PBEsol": 3.72, "HSE06": 5.5}, "last_filled_and_first_empty_levels'_shifts_from_the_polar_phase_eV": {"HSE06": [-0.49, -0.58]}}}, "r²SCAN+rVV10_structure_of_the_polar_phase": {"cell_A": [[10.527, 0.0, 0.0], [0.0, 10.005, 0.0], [0.0, 0.0, 10.111]], "fractional_positions": {"Sc": "0.0147 0.0177 0.0006; 0.4895 0.2497 0.2682; 0.5149 0.5071 0.5080", "Hf": "0.0180 0.9939 0.4955; 0.9892 0.2364 0.2566; 0.9892 0.2410 0.7522; 0.0269 0.5238 0.9979; 0.0108 0.4981 0.5056; 0.9895 0.7512 0.2383; 0.9731 0.7455 0.7347; 0.2356 0.0133 0.2440; 0.2307 0.0080 0.7589; 0.2688 0.2498 0.9976; 0.2765 0.2277 0.5094; 0.2365 0.5154 0.7389; 0.2611 0.7412 0.0004; 0.2511 0.7147 0.4713; 0.5200 0.0364 0.0101; 0.5096 0.9944 0.4932; 0.4855 0.2409 0.7516; 0.5091 0.5370 0.9732; 0.4912 0.7471 0.2288; 0.7324 0.0201 0.2457; 0.7482 0.0008 0.7626; 0.7647 0.2633 0.9957; 0.7685 0.2213 0.5093; 0.7356 0.5073 0.7345; 0.7774 0.7568 0.0019; 0.7484 0.7295 0.4745", "P": "0.2254 0.4508 0.2774; 0.4779 0.8056 0.7835; 0.7300 0.4541 0.2800", "O": "0.1367 0.1638 0.1291; 0.1176 0.1374 0.3779; 0.1351 0.1402 0.6272; 0.1228 0.1498 0.8742; 0.0944 0.4301 0.2012; 0.1854 0.3923 0.4162; 0.0725 0.4077 0.6750; 0.1831 0.4137 0.9320; 0.1317 0.6657 0.1161; 0.0776 0.6354 0.3790; 0.1287 0.6479 0.6177; 0.1042 0.6475 0.8622; 0.0667 0.9243 0.1778; 0.1755 0.8960 0.4166; 0.0814 0.9025 0.6698; 0.1823 0.9126 0.9285; 0.3836 0.1263 0.1309; 0.3686 0.0963 0.3792; 0.3856 0.0920 0.6294; 0.3694 0.1105 0.8788; 0.3169 0.3619 0.1978; 0.4328 0.3332 0.4411; 0.3159 0.3309 0.6888; 0.4373 0.3480 0.9383; 0.3973 0.6229 0.1054; 0.2973 0.5794 0.3176; 0.3549 0.5807 0.5843; 0.3476 0.6041 0.8723; 0.3223 0.8531 0.1672; 0.4166 0.8289 0.4255; 0.3467 0.8189 0.7115; 0.4416 0.8599 0.9242; 0.6383 0.1656 0.1286; 0.6176 0.1390 0.3814; 0.6389 0.1247 0.6313; 0.6202 0.1621 0.8803; 0.6057 0.4407 0.1990; 0.6909 0.3896 0.4153; 0.5714 0.4013 0.6808; 0.6817 0.4359 0.9231; 0.6228 0.6787 0.0808; 0.5824 0.6463 0.3694; 0.6491 0.6229 0.6014; 0.5601 0.6806 0.8178; 0.5659 0.9284 0.1807; 0.6715 0.9036 0.4205; 0.5626 0.9004 0.7001; 0.6818 0.9262 0.9384; 0.8812 0.1286 0.1256; 0.8697 0.1003 0.3749; 0.8928 0.1017 0.6273; 0.8622 0.1293 0.8737; 0.8250 0.3658 0.1967; 0.9350 0.3317 0.4316; 0.8231 0.3412 0.6723; 0.9330 0.3575 0.9326; 0.9001 0.6319 0.1026; 0.8093 0.5783 0.3279; 0.8822 0.6049 0.6013; 0.8485 0.6261 0.8550; 0.8223 0.8567 0.1736; 0.9221 0.8319 0.4206; 0.8108 0.8432 0.6574; 0.9217 0.8710 0.8946"}}, "notes_on_the_results": {"doubts": ["The cell that is listed as tetragonal is so only on average. It has distorted with the cell's own period, and only 65% of the Hf and Zr that could have eight bonds keep them. An undistorted tetragonal phase would lie higher.", "In LDA, the Pbcn phase relaxed to a structure nearer to the tetragonal phase. It ended 0.39 Å rms from the pure tetragonal phase, with 4 atoms over 0.7 Å from its sites, and 21% of the way to the polar phase."]}, "run_times": ["one phase's search with PET-MAD, and its r²SCAN+rVV10 relaxations in our DFT code, 20 runs (96 atoms): 209 to 1,585 s each on 8 vCPUs (AMD EPYC, AMD EPYC 9755, Intel Xeon, Intel Xeon 6975P-C).", "tighter r²SCAN+rVV10 relaxations of the phases in our DFT code, 11 runs (96 atoms): 68 to 124 s each on 8 vCPUs (AMD EPYC 9755).", "r²SCAN+rVV10 single points in our DFT code, with a search for lower electronic states and Bader charges (96 atoms): 2,237 s on 8 vCPUs (AMD EPYC 9755).", "the phases, bands and saddle relaxed again in r²SCAN, in our DFT code, with steps from PET-MAD (96 atoms): 4,266 s on 8 vCPUs (AMD EPYC 9755).", "tighter r²SCAN relaxations of the phases in our DFT code (96 atoms): 480 s on 8 vCPUs (AMD EPYC 9755).", "r²SCAN single points in our DFT code, with a search for lower electronic states (96 atoms): 837 s on 8 vCPUs (AMD EPYC 9755).", "the phases, bands and saddle relaxed again in PBEsol, in our DFT code, with steps from PET-MAD (96 atoms): 3,276 s on 8 vCPUs (AMD EPYC 9755).", "tighter PBEsol relaxations of the phases in our DFT code (96 atoms): 254 s on 8 vCPUs (AMD EPYC 9755).", "PBEsol single points in our DFT code, with a search for lower electronic states (96 atoms): 158 s on 8 vCPUs (AMD EPYC 9755).", "the phases, bands and saddle relaxed again in LDA, in our DFT code, with steps from PET-MAD (96 atoms): 1,803 s on 8 vCPUs (AMD EPYC 9755).", "tighter LDA relaxations of the phases in our DFT code (96 atoms): 178 s on 8 vCPUs (AMD EPYC 9755).", "LDA single points in our DFT code, with a search for lower electronic states (96 atoms): 146 s on 8 vCPUs (AMD EPYC 9755).", "HSE06 single points in our DFT code, with a search for lower electronic states (96 atoms): 67 s on one H100.", "r²SCAN+rVV10 single points in our DFT code, with a search for lower electronic states (96 atoms): 327 s on 8 vCPUs (AMD EPYC 9755)."]}